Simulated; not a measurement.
{"property": "hyperfine couplings of a paramagnetic defect, as ESR and ENDOR would see them", "host": "bulk hexagonal BN", "formula": "BN", "defect": "Al on a site of B next to O on a site of N", "symbol": "Al_B–O_N", "charge": 0, "spin_S": "1/2", "method": "Every coupling is calculated by DFT, and not measured, in the plane-wave PAW program VASP 6.6.1 (a patched build), with the tensors as in Szász, Hornos, Marsman and Gali (Phys. Rev. B 88, 075202). Each is under its method's name: the screened hybrid HSE06; DD-PBE0, an unscreened hybrid with a share of 1/ε∞ = 0.262 of exact exchange (with ε∞ from r²SCAN in our DFT code); the meta-GGA r²SCAN; or the GGA PBEsol. With less exact exchange a trapped carrier tends to spread further. The cell has 168 sites, on the measured lattice (Wyckoff, Crystal Structures, volume 1, 1963), with the Γ point alone, a cutoff of 400 eV and the PAW files Al_GW, B, N and O. The starting structure and the spin came from an earlier search over sites, shapes and spins, in r²SCAN and HSE06 in our DFT code. HSE06 relaxed it at that spin, aiming at forces under 0.05 eV/Å. Each method was then made self-consistent at that one structure and spin, from HSE06's orbitals. The contact term includes VASP's perturbative term for the core's polarisation at B, N and O, which VASP finds with a GGA's potential in every method. It leaves out the frozen core's polarisation at Al. The calculation is scalar-relativistic, with no spin–orbit coupling, and so has no g shift and no orbital term. It has no vibrations either. Nuclear spins, moments and abundances are from EasySpin's table, after Stone (IAEA INDC(NDS)-0658 and 0650).", "lab_check": "For nuclei other than transition-metal guests' own, the method passed its check against 73 measured couplings of 45 centres: HSE06's median error in a coupling's size was 7%, with 65 within 30%. DD-PBE0's was 7%, r²SCAN's 10% and PBEsol's 19%. HSE06's median error in 16 measured quadrupole couplings' sizes was 8%, and 58 of 71 centres had the point group of their source's model. Signs weren't checked, and many of the measured values were read from abstracts or from others' tables. Another 8 measured centres have no finished calculation.", "known_error": "In tests in HSE06 on a few centres, the largest coupling of the atom with the most spin changed by up to 7% in a cell twice as large (5 centres, in SiC, AlN, Si₃N₄ and HfO₂), by up to 3% with a higher cutoff and finer grids (9 centres), and by under 1% when relaxed further (10). In the first two of those tests, weaker couplings changed by up to 11% and 6%. All of those were at the Γ point. For five more centres in smaller cells of InGaZnO₄, In₂O₃ and ZnO, three of them at a mean-value point, the higher cutoff and finer grids changed none by over 4%. In narrower gaps the spin reaches further, and the errors are larger: for Se⁺ in Si, in PBEsol, 512 sites on a mesh changed the nearest Si's coupling by about 20%, and a weaker one by over a factor of two. Each PAW file was tested on a few small radicals or free ions, against all-electron X2C in PySCF in the same functional, with the coupling's operator by our own code. Each isotope below has VASP's error in a for the worst test with s-like spin, and for the worst with pure p or d spin, whose a comes from polarisation alone, where there was such a test. Those errors are percentages of the all-electron HSE06 value, and a positive one lies on the side away from zero. With p or d spin, much of r²SCAN's and PBEsol's difference from HSE06 in a is this error in the core's treatment, so b and the atoms' spins compare the functionals more fairly. The field gradients weren't tested in that way. Quadrupole couplings of B, Zn, Ga, Ge and In may be somewhat off. Searching 61 defects again, with three times the random moves, found a lower state at 7 of their 183 stable charges (4%).", "definitions": "Couplings are for H = S·A·I, with the state's whole spin S, and include the sign of the isotope's magnetic moment. The isotropic part a is the contact term. The axial part b is half of the dipolar principal value of largest size, so an axial tensor has a + 2b along its axis and a − b across it. At g = 2, 28.0 MHz splits a line by 1 mT. Vzz is the electric field gradient's principal value of largest size, and η is |Vxx − Vyy|/|Vzz|. In the methods other than HSE06, b and Vzz are from the principal values whose axes lie nearest to HSE06's. An atom's spin is the net spin, in electrons, of all the space that is nearer to it than to any other atom, so a vacancy's is shared among its neighbours. The parts by angular momentum are those within its PAW sphere, which misses much of a diffuse orbital and can take in some of a neighbour's. Places are in Å from the defect's middle. They and the axes are in the Cartesian frame of the primitive cell below. A small v is a vacancy.", "notes": ["The quadrupole coupling of Al may be somewhat too small, through its PAW file."], "structure_in_HSE06": {"in_words": "One Al lies between the sites, with 3 N at 1.78 to 2.26 Å and 1 O at 1.88 Å. One O lies 0.34 Å from a 3-fold site of N, with 2 B at 1.43 Å and 1 Al at 1.88 Å. A 3-fold site of B is empty, 1.04 Å from the Al and 1.73 Å from the O. Those two atoms are 1.88 Å apart.", "atoms_as_element_x_y_z_spin": ["Al -0.33 0.19 -0.74 0.26", "O 0.91 -0.52 0.48 0.06", "B 2.10 0.27 0.40 0.01", "B 0.83 -1.94 0.40 0.01", "N -1.82 -0.54 -0.09 0.01", "N -0.44 1.85 -0.09 0.01", "B 0.67 -0.40 -2.77 0.29"]}, "spin_on_all_atoms_by_element": {"HSE06": {"Al": 0.26, "B": 0.42, "N": 0.26, "O": 0.06}, "DD-PBE0": {"Al": 0.27, "B": 0.42, "N": 0.26, "O": 0.06}, "r²SCAN": {"Al": 0.26, "B": 0.43, "N": 0.25, "O": 0.06}, "PBEsol": {"Al": 0.25, "B": 0.44, "N": 0.26, "O": 0.05}}, "isotopes": {"²⁷Al": {"I": "5/2", "γ/2π_MHz/T": 11.103, "Q_barn": 0.1466, "natural_abundance_percent": 100.0, "tests_on_radicals": {"with s-like spin": {"all_electron_a_in_HSE06_MHz": 640, "VASP's_error_percent": {"HSE06": -1, "r²SCAN": -5, "PBEsol": 0}}, "with pure p spin": {"all_electron_a_in_HSE06_MHz": -118, "VASP's_error_percent": {"HSE06": 4, "r²SCAN": 11, "PBEsol": -4}}, "VASP's_error_in_b_in_HSE06_percent": 0}}, "¹⁷O": {"I": "5/2", "γ/2π_MHz/T": -5.774, "Q_barn": -0.0256, "natural_abundance_percent": 0.038, "tests_on_radicals": {"with s-like spin": {"all_electron_a_in_HSE06_MHz": -275, "VASP's_error_percent": {"HSE06": 3, "r²SCAN": 15, "PBEsol": 6}}, "with pure p spin": {"all_electron_a_in_HSE06_MHz": -58.8, "VASP's_error_percent": {"HSE06": 5, "r²SCAN": 69, "PBEsol": 19}}, "VASP's_error_in_b_in_HSE06_percent": 2}}, "¹¹B": {"I": "3/2", "γ/2π_MHz/T": 13.663, "Q_barn": 0.04059, "natural_abundance_percent": 80.1, "tests_on_radicals": {"with s-like spin": {"all_electron_a_in_HSE06_MHz": 375, "VASP's_error_percent": {"HSE06": 1, "r²SCAN": 2, "PBEsol": 4}}, "with pure p spin": {"all_electron_a_in_HSE06_MHz": -22.0, "VASP's_error_percent": {"HSE06": 99, "r²SCAN": -81, "PBEsol": 5}}, "VASP's_error_in_b_in_HSE06_percent": 2}}, "¹⁴N": {"I": "1", "γ/2π_MHz/T": 3.078, "Q_barn": 0.02044, "natural_abundance_percent": 99.632, "tests_on_radicals": {"with s-like spin": {"all_electron_a_in_HSE06_MHz": 127, "VASP's_error_percent": {"HSE06": 2, "r²SCAN": 13, "PBEsol": 5}}, "with pure p spin": {"all_electron_a_in_HSE06_MHz": 26.2, "VASP's_error_percent": {"HSE06": 6, "r²SCAN": 67, "PBEsol": 22}}, "VASP's_error_in_b_in_HSE06_percent": 3}}}, "about_the_shells": "No symmetry was imposed on the runs. The approximate point group has those of the crystal's operations that keep the nearby atoms within 0.07 Å (0.2 Å in a flexible network, if its bonds match), and the main spins and their couplings within 15%, in HSE06 or on a mesh if one was run. Spins and tensors are averaged over it, since the supercell and its k-point often have less symmetry than the defect. Where they split like nuclei by more than that, the group found is too low. A shell is the nuclei of one element that lie about as far from the defect's middle and whose principal values match within about 5% of the largest, by symmetry or by chance. Its values are their mean, and its place, neighbours and axis are those of one of them. Only the defect's own atoms, those with the most spin and the most strongly coupled are given, and none that lies nearly as close to the defect's image in the next cell. The values are for one frozen structure, whose spin can be gathered on fewer atoms than ESR finds. A real centre that hops or tunnels between like distortions shows their average, and one on another of the host's sites may differ.", "approximate_point_group": "Cs", "shells": [{"nucleus": "²⁷Al", "count": 1, "role": "the defect's own", "place_Å": "-0.33 0.19 -0.74", "from_the_nearest_atom_with_the_most_spin_Å": 2.34, "neighbours": "3 N at 1.78 to 2.26 Å and 1 O at 1.88 Å", "spin_on_each_atom": {"HSE06": 0.264, "DD-PBE0": 0.265, "r²SCAN": 0.261, "PBEsol": 0.247}, "spin_in_its_sphere_in_HSE06": {"s": 0.056, "p": 0.074, "d": 0.013}, "isotropic_a_MHz": {"HSE06": 511, "DD-PBE0": 513, "r²SCAN": 510, "PBEsol": 491}, "axial_b_MHz": {"HSE06": 30.9, "DD-PBE0": 31.1, "r²SCAN": 30.6, "PBEsol": 28.6}, "principal_values_in_HSE06_MHz": [573, 482, 478], "axis_of_b_in_HSE06": "0.67 -0.39 -0.64", "quadrupole_coupling_eQVzz/h_MHz": {"HSE06": 18.3, "DD-PBE0": 18.4, "r²SCAN": 17.9, "PBEsol": 17.6}, "η_in_HSE06": 0.03}, {"nucleus": "¹⁷O", "count": 1, "role": "the defect's own", "place_Å": "0.91 -0.52 0.48", "from_the_nearest_atom_with_the_most_spin_Å": 3.26, "neighbours": "2 B at 1.43 Å and 1 Al at 1.88 Å", "spin_on_each_atom": {"HSE06": 0.056, "DD-PBE0": 0.056, "r²SCAN": 0.056, "PBEsol": 0.053}, "spin_in_its_sphere_in_HSE06": {"s": 0.006, "p": 0.029}, "isotropic_a_MHz": {"HSE06": -56.4, "DD-PBE0": -56.4, "r²SCAN": -59.2, "PBEsol": -56.5}, "core's_part_of_a_in_HSE06_MHz": 4.48, "axial_b_MHz": {"HSE06": -6.84, "DD-PBE0": -6.91, "r²SCAN": -7.07, "PBEsol": -6.06}, "principal_values_in_HSE06_MHz": [-70.1, -49.7, -49.4], "axis_of_b_in_HSE06": "0.16 -0.09 0.98", "quadrupole_coupling_eQVzz/h_MHz": {"HSE06": -5.32, "DD-PBE0": -5.33, "r²SCAN": -5.17, "PBEsol": -4.99}, "η_in_HSE06": 0.52}, {"nucleus": "¹¹B", "count": 1, "role": "the one with the most spin in HSE06", "place_Å": "0.67 -0.40 -2.77", "neighbours": "3 N at 1.47 to 1.51 Å", "spin_on_each_atom": {"HSE06": 0.289, "DD-PBE0": 0.289, "r²SCAN": 0.29, "PBEsol": 0.265}, "spin_in_its_sphere_in_HSE06": {"s": 0.01, "p": 0.115}, "isotropic_a_MHz": {"HSE06": 24.6, "DD-PBE0": 24.5, "r²SCAN": 39.8, "PBEsol": 21.5}, "core's_part_of_a_in_HSE06_MHz": -21.0, "axial_b_MHz": {"HSE06": 17.7, "DD-PBE0": 17.8, "r²SCAN": 18.4, "PBEsol": 16.3}, "principal_values_in_HSE06_MHz": [60.1, 7.05, 6.75], "axis_of_b_in_HSE06": "-0.03 0.02 1.00", "quadrupole_coupling_eQVzz/h_MHz": {"HSE06": 1.72, "DD-PBE0": 1.74, "r²SCAN": 1.7, "PBEsol": 1.56}, "η_in_HSE06": 0.41}, {"nucleus": "¹⁴N", "count": 1, "place_Å": "-0.63 0.35 -2.97", "from_the_nearest_atom_with_the_most_spin_Å": 1.51, "neighbours": "3 B at 1.45 to 1.51 Å and 1 Al at 2.26 Å", "spin_on_each_atom": {"HSE06": 0.089, "DD-PBE0": 0.089, "r²SCAN": 0.087, "PBEsol": 0.082}, "spin_in_its_sphere_in_HSE06": {"s": 0.01, "p": 0.05}, "isotropic_a_MHz": {"HSE06": 30.8, "DD-PBE0": 31.0, "r²SCAN": 34.5, "PBEsol": 27.1}, "core's_part_of_a_in_HSE06_MHz": -3.61, "axial_b_MHz": {"HSE06": 4.44, "DD-PBE0": 4.46, "r²SCAN": 4.5, "PBEsol": 3.93}, "principal_values_in_HSE06_MHz": [39.7, 26.6, 26.1], "axis_of_b_in_HSE06": "0.37 -0.22 0.90", "quadrupole_coupling_eQVzz/h_MHz": {"HSE06": 0.8, "DD-PBE0": 0.79, "r²SCAN": 0.82, "PBEsol": 0.92}, "η_in_HSE06": 0.59}, {"nucleus": "¹⁴N", "count": 2, "place_Å": "0.66 -1.85 -2.99", "from_the_nearest_atom_with_the_most_spin_Å": 1.47, "neighbours": "3 B at 1.44 to 1.47 Å", "spin_on_each_atom": {"HSE06": 0.055, "DD-PBE0": 0.055, "r²SCAN": 0.054, "PBEsol": 0.055}, "spin_in_its_sphere_in_HSE06": {"s": 0.004, "p": 0.029}, "isotropic_a_MHz": {"HSE06": 10.7, "DD-PBE0": 10.8, "r²SCAN": 13.2, "PBEsol": 9.13}, "core's_part_of_a_in_HSE06_MHz": -2.28, "axial_b_MHz": {"HSE06": 2.74, "DD-PBE0": 2.76, "r²SCAN": 2.79, "PBEsol": 2.62}, "principal_values_in_HSE06_MHz": [16.2, 8.09, 7.78], "axis_of_b_in_HSE06": "-0.05 0.27 0.96", "quadrupole_coupling_eQVzz/h_MHz": {"HSE06": -0.54, "DD-PBE0": -0.55, "r²SCAN": -0.52, "PBEsol": -0.47}, "η_in_HSE06": 0.8}, {"nucleus": "¹⁴N", "count": 2, "place_Å": "-1.82 -0.54 -0.09", "from_the_nearest_atom_with_the_most_spin_Å": 3.66, "neighbours": "2 B at 1.40 to 1.42 Å and 1 Al at 1.78 Å", "spin_on_each_atom": {"HSE06": 0.007, "DD-PBE0": 0.007, "r²SCAN": 0.007, "PBEsol": 0.007}, "spin_in_its_sphere_in_HSE06": {"s": 0.001, "p": 0.004}, "isotropic_a_MHz": {"HSE06": 2.67, "DD-PBE0": 2.68, "r²SCAN": 2.82, "PBEsol": 2.68}, "core's_part_of_a_in_HSE06_MHz": -0.23, "axial_b_MHz": {"HSE06": 0.46, "DD-PBE0": 0.46, "r²SCAN": 0.47, "PBEsol": 0.46}, "principal_values_in_HSE06_MHz": [3.58, 2.22, 2.21], "axis_of_b_in_HSE06": "0.84 0.01 -0.54", "quadrupole_coupling_eQVzz/h_MHz": {"HSE06": -1.83, "DD-PBE0": -1.83, "r²SCAN": -1.88, "PBEsol": -1.78}, "η_in_HSE06": 0.14}, {"nucleus": "¹¹B", "count": 2, "place_Å": "-1.87 -0.40 -3.10", "from_the_nearest_atom_with_the_most_spin_Å": 2.56, "neighbours": "3 N at 1.44 to 1.45 Å", "spin_on_each_atom": {"HSE06": 0.021, "DD-PBE0": 0.021, "r²SCAN": 0.021, "PBEsol": 0.024}, "spin_in_its_sphere_in_HSE06": {"p": 0.009}, "isotropic_a_MHz": {"HSE06": -0.66, "DD-PBE0": -0.63, "r²SCAN": 0.24, "PBEsol": -0.28}, "core's_part_of_a_in_HSE06_MHz": -1.82, "axial_b_MHz": {"HSE06": -1.18, "DD-PBE0": -1.18, "r²SCAN": -1.22, "PBEsol": -1.26}, "principal_values_in_HSE06_MHz": [-3.03, 1.59, -0.54], "quadrupole_coupling_eQVzz/h_MHz": {"HSE06": 3.64, "DD-PBE0": 3.66, "r²SCAN": 3.67, "PBEsol": 3.35}, "η_in_HSE06": 0.13}, {"nucleus": "¹¹B", "count": 2, "place_Å": "1.91 -2.57 -3.03", "from_the_nearest_atom_with_the_most_spin_Å": 2.51, "neighbours": "3 N at 1.44 to 1.45 Å", "spin_on_each_atom": {"HSE06": 0.012, "DD-PBE0": 0.012, "r²SCAN": 0.013, "PBEsol": 0.015}, "spin_in_its_sphere_in_HSE06": {"p": 0.005}, "isotropic_a_MHz": {"HSE06": -1.07, "DD-PBE0": -1.05, "r²SCAN": -0.67, "PBEsol": -0.86}, "core's_part_of_a_in_HSE06_MHz": -1.05, "axial_b_MHz": {"HSE06": -0.77, "DD-PBE0": -0.76, "r²SCAN": -0.79, "PBEsol": -0.82}, "principal_values_in_HSE06_MHz": [-2.6, -0.7, 0.1], "axis_of_b_in_HSE06": "0.68 0.71 -0.17", "quadrupole_coupling_eQVzz/h_MHz": {"HSE06": 3.64, "DD-PBE0": 3.66, "r²SCAN": 3.66, "PBEsol": 3.36}, "η_in_HSE06": 0.04}], "agreement_between_methods": {"about": "Each is against HSE06. The overlap is 1 − Σ|s − s′|/Σ(|s| + |s′|) over all atoms, and is 1 where their spins are the same. The counts and the mean are over the shells above that have a principal value of 5 MHz or more in HSE06, and the mean is of the changes' sizes, in the principal value whose axis lies nearest to that of HSE06's largest. DD-PBE0 has nearly HSE06's share of exact exchange in this host, so their agreement is little test.", "DD-PBE0": {"overlap_of_the_atoms'_spins": 1.0, "shells_with_the_same_sign_of_a": "5 of 5", "same_strongest_shell": true, "mean_change_in_the_largest_principal_value_percent": 0}, "r²SCAN": {"overlap_of_the_atoms'_spins": 0.99, "shells_with_the_same_sign_of_a": "5 of 5", "same_strongest_shell": true, "mean_change_in_the_largest_principal_value_percent": 12}, "PBEsol": {"overlap_of_the_atoms'_spins": 0.95, "shells_with_the_same_sign_of_a": "5 of 5", "same_strongest_shell": true, "mean_change_in_the_largest_principal_value_percent": 8}}, "host_crystal": {"space_group": "P6_3/mmc", "primitive_cell_Å": ["2.5040 0.0000 0.0000", "-1.2520 2.1685 0.0000", "0.0000 0.0000 6.6610"], "supercell_matrix": [[-2, 3, -1], [-2, 3, 1], [5, 3, -1]], "nearest_image_Å": 12.8}, "run_times": ["a rough start in PBEsol or PBEsol+U, an HSE06 relaxation, and the couplings in HSE06 and then in the three other methods, in VASP (168 atoms): 2,333 s on 16 vCPUs (AMD EPYC)."]}